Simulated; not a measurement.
{"material": "P6₃/mmc Hf₂S(0001) on Pm-3m ZrIr₃(111)", "family": "joints between two conductors", "design": {"substrate": "ZrIr3", "film": "Hf2S", "fit": 1}, "method": "One abrupt interface between two stoichiometric slabs in vacuum, at 0 K, with the film strained to the substrate. Indices are on the axes of each space group's standard setting. Each crystal was relaxed beforehand in r²SCAN+rVV10 in VASP. The learned potential PET-MAD ranked its faces and endings, and with D3 chose the arrangement, and but for magnetic metals and some other magnets set the film's thinning and inner displacements and each slab's far face, which DFT holds as they are. r²SCAN+rVV10 in our DFT code (PAW, 480 eV, dipole correction) relaxed up to 6 Å on each side of the interface, and the same atoms of each slab alone, for up to three pairs of endings. The values are those of the pair with the highest work of separation less the cost of its two cuts, which is the potential's less what the bare slabs gain in DFT.", "check_against_measurements": {"summary": "The works were compared with published values for 30 pairs. The 6 pairs of solid elements, whose values rest on estimated surface energies, were 0.27 J/m² off (root mean square), but the 24 of a metal on a carbide, nitride or boride, mostly measured as liquid drops and then raised by 28% (the median by which the solid metals' calculated surface energies exceed their liquids' measured surface tensions), were 1.3 J/m² too high on average, and their differences hardly beat predicting none (1.15 against 1.26 J/m²). The work functions of 41 faces, nearly all of elements, were 0.31 eV off, and 0.11 eV too low on average. Works between other compounds, and the distance, are unchecked. About a fifth of the library was added after this comparison: most of its magnets, ordered alloys and semimetals, every crystal of over 24 atoms, and those with Pr, Nd or a noble gas.", "properties": {"work of separation": {"bar": "missed, with an error in a change of 1.18 J/m², against a bar of 0.45 and 1.44 for predicting no change", "least_change_taken_as_resolved": "1.45 J/m²"}, "contact potential": {"bar": "missed, with an error in a change of 0.41 eV, against a bar of 0.30 and 0.82 for predicting no change", "least_change_taken_as_resolved": "0.45 eV"}}}, "warnings": ["Nothing tests how far the two crystals would react in time, or whether this interface could be grown. Other faces, endings or oxygen contents can give very different values."], "substrate": {"formula": "ZrIr3", "space_group": "Pm-3m", "lattice_lengths_A": [3.943, 3.943, 3.943], "face": "(111)", "cells_in_the_ending": 1, "outer_planes_before_relaxing": "ZrIr₃, ZrIr₃ at 2.3 Å", "on_the_relaxed_bare_face": "each element's outermost atom lies at a depth of 0.0 Å for Zr and 0.1 Å for Ir", "bare_work_function_eV": 4.79}, "film": {"formula": "Hf2S", "space_group": "P6_3/mmc", "lattice_lengths_A": [3.366, 3.366, 11.71], "face": "(0001)", "cells_in_the_ending": 1, "outer_planes_before_relaxing": "Hf, Hf at 2.3 Å", "on_the_relaxed_bare_face": "each element's outermost atom lies at a depth of 0.0 Å for Hf and 4.2 Å for S", "note": "The lattice lengths are the unstrained crystal's, and the bare levels the strained film's.", "bare_work_function_eV": 4.67}, "fit": "3 cells of Hf₂S(0001) on 1 of ZrIr₃(111), with [01-10] along [10-1], in 26.9 Å² and 42 atoms; the film is strained by −4.3% and −4.3% in the plane and +2.6% along its normal", "values": {"work_of_separation_J_per_m2": 5.61, "shortest_distance_across_A": 2.68, "contact_potential_eV": -0.12}, "standard_errors": {}, "definitions": {"work_of_separation_J_per_m2": "The energy to part the interface into two relaxed slabs, with the film still strained.", "shortest_distance_across_A": "The shortest distance between an atom of the substrate and one of the film.", "contact_potential_eV": "The film's work function less the substrate's, on the bare faces that join."}, "search": ["the learned potential PET-MAD, with D3's dispersion, relaxed 32 placings of 2 pairs of endings, and has a work of separation of 5.48 J/m² for this one", "ZrIr₃ ends, before relaxing and in one cell of its face, in ZrIr₃, ZrIr₃ at 2.3 Å", "Hf₂S ends, before relaxing and in one cell of its face, in Hf, Hf at 2.3 Å"], "other_endings": [], "bonding": "shortest distance across 2.68 Å (Hf–Ir, the film's atom first); contacts within 1.17 times their covalent radii and 0.7 Å of both atoms' shortest: Hf–Ir 22.3 per nm² at 2.68–2.73 Å, Hf–Zr 3.7 per nm² at 2.83 Å", "structure": {"cell_A": [[5.576, 0.0, 0.0], [-2.788, 4.829, 0.0], [0.0, 0.0, 38.4]], "symbols": "Zr Ir Ir Ir Zr Ir Ir Ir Zr Ir Ir Ir Zr Ir Ir Ir Zr Ir Ir Ir Zr Ir Ir Ir S Hf Hf S Hf Hf S Hf Hf S Hf Hf S Hf Hf S Hf Hf", "substrate_atoms": 24, "positions_from_the_learned_potential_A": [[2.79, 1.61, 7.27], [-1.4, 4.02, 7.27], [0.0, 1.61, 7.27], [1.39, 4.02, 7.27], [-0.0, 3.22, 9.47], [4.18, 0.81, 9.48], [2.79, 3.21, 9.48], [1.4, 0.81, 9.48], [-0.0, 0.0, 11.76], [1.39, 2.41, 11.76], [2.79, 0.0, 11.76], [-1.39, 2.41, 11.76], [2.79, 1.61, 13.98], [-1.39, 4.02, 14.05], [-0.0, 1.62, 14.05], [1.39, 4.02, 14.05], [-0.0, 3.22, 16.38], [4.16, 0.82, 16.28], [2.78, 3.19, 16.28], [1.42, 0.82, 16.29], [0.0, 0.0, 18.34], [1.41, 2.38, 18.72], [2.81, 0.02, 18.72], [4.13, 2.41, 18.72], [0.88, 4.79, 31.13], [-0.04, 3.18, 29.52], [-0.97, 4.79, 27.09], [0.89, 4.78, 25.26], [-0.95, 4.78, 23.46], [-0.03, 3.18, 20.87], [0.88, 1.57, 31.13], [2.75, 4.78, 29.52], [4.61, 1.57, 27.09], [0.89, 1.56, 25.26], [4.6, 1.58, 23.46], [2.74, 4.78, 21.18], [3.67, 3.18, 31.13], [2.75, 1.57, 29.52], [1.82, 3.18, 27.09], [3.67, 3.18, 25.26], [1.81, 3.16, 23.46], [2.75, 1.58, 20.92]], "relaxed_positions_A": [[2.79, 1.61, 7.27], [-1.4, 4.02, 7.27], [0.0, 1.61, 7.27], [1.39, 4.02, 7.27], [-0.0, 3.22, 9.47], [4.18, 0.81, 9.48], [2.79, 3.21, 9.48], [1.4, 0.81, 9.48], [0.0, 0.0, 11.76], [1.39, 2.41, 11.76], [2.79, 0.0, 11.76], [-1.39, 2.41, 11.76], [2.79, 1.61, 13.99], [-1.39, 4.02, 14.05], [0.0, 1.62, 14.05], [1.38, 4.02, 14.05], [-0.0, 3.21, 16.37], [4.16, 0.81, 16.29], [2.79, 3.19, 16.29], [1.42, 0.82, 16.29], [0.01, -0.01, 18.34], [1.42, 2.38, 18.73], [2.8, 0.03, 18.73], [4.14, 2.39, 18.73], [0.9, 4.8, 31.14], [-0.02, 3.19, 29.52], [-0.95, 4.8, 27.09], [0.91, 4.8, 25.27], [-0.92, 4.79, 23.47], [-0.01, 3.2, 20.86], [0.9, 1.58, 31.14], [2.77, 4.8, 29.52], [4.63, 1.58, 27.09], [0.91, 1.58, 25.27], [4.62, 1.61, 23.47], [2.77, 4.8, 21.17], [3.69, 3.19, 31.14], [2.77, 1.58, 29.52], [1.84, 3.19, 27.09], [3.69, 3.19, 25.27], [1.81, 3.17, 23.47], [2.78, 1.59, 20.96]], "largest_force_eV_per_A": 0.016}, "run_times": ["structure search with the learned potential PET-MAD and D3 (42 atoms): 127 s on 16 vCPUs (AMD EPYC).", "r²SCAN+rVV10 relaxation of a slab in our DFT code, 3 runs (18 to 42 atoms): 36 to 110 s each on 16 vCPUs (AMD EPYC, Intel Xeon).", "r²SCAN+rVV10 single point of a slab in our DFT code, 3 runs (18 to 42 atoms): 40 to 140 s each on 16 vCPUs (Intel Xeon)."]}